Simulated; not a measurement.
{"formula": "TlPbAlF6", "space_group": "Imma", "property": "electric field gradients and quadrupole couplings", "method": {"name": "r²SCAN", "program": "dft", "known_error": "In our tests on 74 crystals, 83 quadrupole couplings of various elements lay typically 10% from the measured ones, and within 25% four times in five, though small ones can be far off."}, "notes": ["The gradients are for atoms at rest. Vzz is the tensor's principal value of largest size. A coupling is the size of eQVzz/h, for the isotope's tabulated quadrupole moment Q (Stone, IAEA, INDC(NDS)-0833, 2021). A site's number counts its element's sites in the structure's order.", "Spin–orbit coupling is left out, which can move the gradients at and beside Tl and Pb. In our tests it moved some heavy elements' by next to nothing, and Bi's in Bi₂Se₃ by over half.", "We haven't compared a gradient at Tl and Pb with measurement, so the known error doesn't cover it.", "The remaining notes are on the crystal's structure and ground state.", "Without spin–orbit coupling, the gap in r²SCAN of a halide of Tl or Pb is typically about 10% too narrow.", "With spin–orbit coupling a gap in r²SCAN is usually too narrow, so it needn't be nearer the real one than the gap without."], "caution": "Some of these results are doubtful; see the notes after them.", "structure": {"cell": {"a": 7.23, "b": 8.09, "c": 9.943}, "sites": [["Tl", "4e", 0, 0.25, 0.5916], ["Pb", "4a", 0, 0, 0], ["Al", "4c", 0.25, 0.25, 0.25], ["F", "4e", 0, 0.25, 0.2046], ["F", "4e", 0, 0.25, 0.869], ["F", "16j", 0.2144, 0.0942, 0.3749]], "relaxed_in": "r²SCAN", "starting_structure": "a calculated one from the Alexandria database"}, "values": {"sites": {"Tl": {"Vzz_1e21_V_per_m2": -8.93, "asymmetry": 0.3}, "Pb": {"Vzz_1e21_V_per_m2": -17.5, "asymmetry": 0.96}, "Al": {"Vzz_1e21_V_per_m2": 2.55, "asymmetry": 0.02, "Vzz_axis": "towards a neighbouring F", "isotope": "27Al", "quadrupole_coupling_size_MHz": 9.03, "highest_NQR_line_MHz": 2.71}, "F1": {"Vzz_1e21_V_per_m2": 8.86, "asymmetry": 0.21}, "F2": {"Vzz_1e21_V_per_m2": -2.61, "asymmetry": 0.62}, "F3": {"Vzz_1e21_V_per_m2": 5.71, "asymmetry": 0.48}}}, "ground_state": {"method": "r²SCAN", "program": "dft", "energy_above_hull_meV_per_atom": 26, "magnetic_order": "none"}, "notes_on_the_results": {"notes": ["Among the atoms of Al, Vzz lies along 2 different directions.", "By Löwdin's projections, Al's p orbital along the axis of Vzz holds 0.36 electrons, and the two across it 0.38 each on average. These counts move charge from anions to cations, so they compare only between sites with like neighbours, and to about 0.03 electron. In our tests an imbalance of under 0.2 electron followed the gradient poorly.", "Where the asymmetry is near 1, Vzz's sign and axis say little."]}, "run_times": {"this_property": ["r²SCAN single point with electric field gradients (18 atoms, 5×5×5 k-mesh): 31 s on 4 vCPUs (Intel Xeon).", "r²SCAN single point (18 atoms, 5×5×5 k-mesh): 24 s on 4 vCPUs (Intel Xeon).", "Together these used 3.7 vCPU-minutes."]}}